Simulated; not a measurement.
{"formula": "Ti3CAsN", "space_group": "P-3m1", "property": "optical response and colour of a metal", "method": {"name": "r²SCAN", "program": "dft", "known_error": "In our tests on 21 metals, its reflectance near 633 nm missed the measured one by 4 percentage points in the median, but by 19 to 28 in copper, TiN and AuAl₂, and in an earlier test by 38 in VN."}, "notes": ["The spectrum is that of independent particles, without local fields or spin–orbit coupling. The free electrons' damping isn't calculated, but taken as 0.1 eV. The transitions between bands are smeared by 0.1 eV, and their lifetimes, which would smooth peaks and dips, are left out.", "A reflectance is a flat surface's at normal incidence, and the colour is that of its mirror reflection in daylight. They and ε are means over polarisations. The film is free-standing and has that mean ε, and the sunlight is AM1.5G. The sphere is far smaller than the wavelength, and a value for a range is a mean over photon energy.", "The lowest plasmon is taken as the first energy at which ε₁ rises through zero with an ε₂ under 2, or under 5 if that zero is sharp. The strongest peak of energy loss can lie far higher. Over 8 eV ε₁ often grazes zero, so the plasmon can be many eV wide, and another zero could have counted. Its energy hasn't been tested against measurement."], "structure": {"cell": {"a": 3.151, "c": 16.637}, "sites": [["Ti", "1a", 0, 0, 0], ["Ti", "1b", 0, 0, 0.5], ["Ti", "2d", "1/3", "2/3", 0.1351], ["Ti", "2d", "1/3", "2/3", 0.359], ["C", "2d", "1/3", "2/3", 0.5762], ["As", "2c", 0, 0, 0.2456], ["N", "2d", "1/3", "2/3", 0.9271]], "relaxed_in": "r²SCAN", "starting_structure": "a calculated one from the Open Quantum Materials Database"}, "values": {"unscreened_plasma_energy_of_free_electrons_eV": 3.01, "least_unscreened_plasma_energy_over_polarisations_eV": 2.65, "polarisation_of_plasmon_and_onset": "across c", "lowest_plasmon_eV": 17.37, "interband_onset_eV": null, "reflectance_percent": {"450 nm": 50, "550 nm": 52, "633 nm": 57, "650 nm": 57}, "permittivity_at_633_nm": {"ε1": -4.4, "ε2": 19}, "interband_ε2": {"0.5 eV": 84, "0.75 eV": 71, "1 eV": 55, "1.25 eV": 31, "1.5 eV": 28, "2 eV": 18, "3 eV": 12, "5 eV": 8.6}, "plasmonic_quality_−ε1/ε2_at_633_nm": 0.23, "colour_CIELAB": {"L*": 78, "a*": 3, "b*": 3, "C*": 4}, "sunlight_absorbed_by_an_opaque_piece_percent": 40, "daylight_through_a_10_nm_film_percent": 27, "width_of_hyperbolic_range_eV": 0.0, "absorption_of_a_small_sphere_in_water_um2_per_um3": {"400 to 700 nm": 17, "700 to 1350 nm": 4.8}, "mean_interband_ε2_from_800_to_2500_nm": 52}, "ground_state": {"method": "r²SCAN", "program": "dft", "energy_above_hull_meV_per_atom": 67, "magnetic_order": "none"}, "notes_on_the_results": {"notes": ["The free electrons' plasma energy is 3.01 eV (3.2 across c and 2.6 along c). The plasmon is given for light polarised across c, where the crystal conducts best. That polarisation's ε₁ first rises through zero at 0.37 eV, but with an ε₂ of 97 that is too damped to count as a plasmon. The lowest zero that is sharp, or has little loss, is the plasmon at 17.37 eV.", "For light polarised across c, the ε₂ of the transitions between bands is already over 1 at 0.3 eV, the lowest energy that is looked at, so no onset is given. A clear window, in which it stays under 1 just above the plasmon, is looked for only where the plasmon lies under 5 eV.", "At 633 nm, by axis, ε is −1.9 + 16i across c and −9.4 + 25i along c. Depending on the polarisation, it reflects 53% across c and 65% along c, a contrast of 12 points.", "The absorption of a small sphere of it in water has no strong, clear peak between 0.5 and 5 eV, but rises to 51 μm² per μm³ by 5 eV. The sphere's plasmon needs ε₁ near −3.5 and a small ε₂.", "From 2.31 eV to 2.76 eV, ε₁ is negative for one polarisation and positive for another, and that is the widest of several such stretches. But to count as hyperbolic it has to be larger in size than ε₂ in both, and no such range is 0.05 eV wide. Within that stretch it comes nearest at 2.44 eV, where ε is 0.84 + 14i across c and −4.3 + 15i along c."]}, "run_times": {"this_property": ["r²SCAN single point with independent-particle optics (12 atoms, 450 k-points, 138 bands, k·p interpolation between the k-points): 72 s on 4 vCPUs (AMD EPYC)."]}}